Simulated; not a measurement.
{"formula": "In3PuS6", "space_group": "P2_1/m", "property": "electric field gradients and quadrupole couplings", "method": {"name": "r²SCAN", "program": "dft", "known_error": "In our tests on 74 crystals, none a known magnet or with a U, 83 quadrupole couplings lay typically 10% from the measured ones, but small ones can be far off, and in four salts with nearly degenerate d orbitals Fe's Mössbauer splittings were mostly 1.6 to 3 times too large."}, "notes": ["The gradients are for atoms at rest. Vzz is the tensor's principal value of largest size. A coupling is the size of eQVzz/h, for the isotope's tabulated quadrupole moment Q (Stone, IAEA, INDC(NDS)-0833, 2021). A site's number counts its element's sites in the structure's order.", "Spin–orbit coupling is left out, which can move the gradients at and beside In and Pu. In our tests it moved some heavy elements' by next to nothing, and Bi's in Bi₂Se₃ by over half.", "The remaining notes are on the crystal's structure and ground state.", "A partly filled 5f shell has several states in r²SCAN, and a calculation can end in one that is up to 0.1 eV per atom above the lowest, with another gap and another ranking of the magnetic orders.", "r²SCAN puts the filled 5f levels of plutonium too high and the empty ones too low, so the real gap may be much wider than r²SCAN's.", "The ground state's two gaps alone don't show whether spin–orbit coupling has inverted the bands.", "With spin–orbit coupling a gap in r²SCAN is usually too narrow, unless the bands are inverted, so it needn't be nearer the real one than the gap without.", "r²SCAN can choose the wrong magnetic order, or give one to a crystal that really has none."], "caution": "Some of these results are doubtful; see the notes after them.", "values": {"sites": {"In1": {"Vzz_1e21_V_per_m2": 5.31, "asymmetry": 0.52, "Vzz_axis": "at 60° to its shortest bond (to S)", "isotope": "115In", "quadrupole_coupling_size_MHz": 99.1, "highest_NQR_line_MHz": 16.1}, "In2": {"Vzz_1e21_V_per_m2": 4.51, "asymmetry": 0.93, "isotope": "115In", "quadrupole_coupling_size_MHz": 84.3, "highest_NQR_line_MHz": 13.0}, "In3": {"Vzz_1e21_V_per_m2": -5.11, "asymmetry": 0.6, "Vzz_axis": "towards a neighbouring S", "isotope": "115In", "quadrupole_coupling_size_MHz": 95.3, "highest_NQR_line_MHz": 15.4}, "Pu": {"Vzz_1e21_V_per_m2": null}, "S1": {"Vzz_1e21_V_per_m2": -2.66, "asymmetry": 0.47, "isotope": "33S", "quadrupole_coupling_size_MHz": 4.46, "highest_NQR_line_MHz": 2.31}, "S2": {"Vzz_1e21_V_per_m2": -2.15, "asymmetry": 0.85, "isotope": "33S", "quadrupole_coupling_size_MHz": 3.61, "highest_NQR_line_MHz": 2.01}, "S3": {"Vzz_1e21_V_per_m2": -3.91, "asymmetry": 0.39, "isotope": "33S", "quadrupole_coupling_size_MHz": 6.56, "highest_NQR_line_MHz": 3.36}, "S4": {"Vzz_1e21_V_per_m2": 3.43, "asymmetry": 0.61, "isotope": "33S", "quadrupole_coupling_size_MHz": 5.75, "highest_NQR_line_MHz": 3.05}, "S5": {"Vzz_1e21_V_per_m2": -9.35, "asymmetry": 0.29, "isotope": "33S", "quadrupole_coupling_size_MHz": 15.7, "highest_NQR_line_MHz": 7.96}, "S6": {"Vzz_1e21_V_per_m2": -6.33, "asymmetry": 0.16, "isotope": "33S", "quadrupole_coupling_size_MHz": 10.6, "highest_NQR_line_MHz": 5.33}}}, "structure": {"cell": {"a": 10.899, "b": 3.89, "c": 11.284, "beta": 112.35}, "sites": [["In", "2e", 0.0175, 0.25, 0.2979], ["In", "2e", 0.4036, 0.25, 0.8306], ["In", "2e", 0.6655, 0.25, 0.5593], ["Pu", "2e", 0.7967, 0.25, 0.947], ["S", "2e", 0.0376, 0.25, 0.8957], ["S", "2e", 0.2403, 0.25, 0.2596], ["S", "2e", 0.4134, 0.25, 0.0729], ["S", "2e", 0.4387, 0.25, 0.6039], ["S", "2e", 0.7598, 0.25, 0.205], ["S", "2e", 0.8954, 0.25, 0.5485]], "relaxed_in": "r²SCAN", "starting_structure": "a calculated one from the Alexandria database"}, "ground_state": {"method": "r²SCAN", "program": "dft", "energy_above_hull_meV_per_atom": 34, "magnetic_order": "ferromagnetic", "kind_of_order_is_decided_in_this_method": false}, "notes_on_the_results": {"notes": ["In 10²¹ V/m², Vzz comes out as +9.96 (asymmetry 0.71) at Pu. That isn't given as a value, since the f shell may be partly filled, and this calculation can't be relied on for which of its orbitals are filled.", "By Löwdin's projections, In1's p orbital along the axis of Vzz holds 0.49 electrons, and the two across it 0.51 each on average; In2's p orbital along the axis of Vzz holds 0.49 electrons, and the two across it 0.51 each on average; In3's p orbital along the axis of Vzz holds 0.52 electrons, and the two across it 0.50 each on average. These counts move charge from anions to cations, so they compare only between sites with like neighbours, and to about 0.03 electron. In our tests an imbalance of under 0.2 electron followed the gradient poorly.", "The gradients are those of the magnetic state, whose order, uneven filling of the orbitals or slight distortion can give a site a gradient or an asymmetry that the structure's symmetry forbids. Where it makes a site's atoms differ, the largest is given. Vzz runs from −3.84 to +4.51 at In2, from +7.99 to +9.96 at Pu, from −2.66 to +2.33 at S1, from −2.15 to −1.71 at S2, from −3.91 to −3.30 at S3, from +3.30 to +3.43 at S4 and from −9.35 to −9.04 at S5. An NQR line leaves out the hyperfine field of that order, which would split it.", "Where the asymmetry is near 1, Vzz's sign and axis say little.", "The remaining notes are on the crystal's structure and ground state.", "The ground state's moments on plutonium are the spins alone, without the orbital moments that spin–orbit coupling brings. The real moments on plutonium, and their order, may be quite different, or they may vanish.", "The magnetic order is undecided, since an order that lay near or below parallel spins in rougher runs has no final run on this structure.", "A distortion to a lower symmetry shifts atoms by up to 0.03 Å, which is averaged out in the structure that is given."]}, "run_times": {"this_property": ["r²SCAN single point with electric field gradients, with its SCF unconverged (80 atoms, 36 k-points, spin-polarised): 50 min on 16 vCPUs (AMD EPYC).", "r²SCAN single point with electric field gradients (80 atoms, 36 k-points, spin-polarised): 2.3 h on 16 vCPUs (Intel Xeon).", "r²SCAN single point, with its SCF unconverged (80 atoms, 36 k-points, spin-polarised): 67 min on 16 vCPUs (Intel Xeon).", "r²SCAN single point (80 atoms, 36 k-points, spin-polarised): 2.9 h on 32 vCPUs (Intel Xeon).", "Together these used 161 vCPU-hours."]}}